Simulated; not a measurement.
{"formula": "SrHfS3", "space_group": "Pmc2_1", "property": "orbital make-up of the electronic states", "method": {"name": "r²SCAN, with Löwdin's projections of the states", "program": "our DFT code", "known_error": "In our tests on 61 crystals, our DFT code and VASP agreed within 0.05 eV on a centre and 1 point on a share nine times in ten, but another choice of orbitals often changes a share by 10 to 60% of itself, and typically moves a centre by 0.1 eV, or by 0.3 for an early metal's d and 0.7 for a metal's p."}, "notes": ["Our DFT code projects the states on free atoms' orbitals, made orthogonal by Löwdin's method, and our own script averages over energy, so counts and shares are approximate.", "A shell's centre is the mean energy of the middle 80% of its filled states, over all its element's atoms, and its marks are the means around their 10% and 90% points. Its count includes its share of the bonds, so a formally empty shell has one too.", "Energies are from the valence-band top, and states are counted down to −17 eV. A shell may have gaps between its marks, so its centre is a mean and needn't be a level. Weight in a distant band can pull a mark far out, and the centre too.", "The shares of the highest filled and the lowest empty state are means over any states that are degenerate with them. Those within 0.3 eV can differ, since a flatter band nearby can outweigh that state.", "The rest of the states lies in shells that aren't named, such as most elements' outer s, or in no orbital, as between the atoms. Most metals' empty p shells aren't projected on, so their neighbours' counts and shares take in part of that weight.", "The empty d shell of Sr is projected on for the shares, and not for the counts.", "The d shell of Sr is wide enough to take in part of the neighbours' states, so its weight in the filled states can be too high.", "These states are calculated without spin–orbit coupling, which would split Hf 5d.", "The remaining notes are on the crystal's structure and ground state.", "The gap in r²SCAN is typically 20 to 30% too narrow, by our tests.", "With spin–orbit coupling a gap in r²SCAN is usually too narrow, so it needn't be nearer the real one than the gap without."], "caution": "The crystal's structure or ground state is in some doubt; see the notes after the results.", "structure": {"cell": {"a": 5.057, "b": 6.828, "c": 6.828}, "sites": [["Sr", "2a", 0, 0.2334, 0], ["Hf", "2b", 0.5, 0.2523, 0.4835], ["S", "2a", 0, 0.2467, 0.4805], ["S", "2b", 0.5, 0.0692, 0.8014], ["S", "2b", 0.5, 0.4278, 0.1601]], "relaxed_in": "r²SCAN", "starting_structure": "a calculated one from the Alexandria database"}, "values": {"filled_shells": {"Hf 5d": {"electrons_per_atom": 2.7, "centre_eV": null, "lower_mark_eV": null, "upper_mark_eV": -1.4}, "S 3p": {"electrons_per_atom": 4.9, "centre_eV": -2.27, "lower_mark_eV": -4.1, "upper_mark_eV": -0.6}}, "shares_within_0.3_eV_of_the_valence_band_top_percent": {"S 3p": 94, "Sr 4d": 2, "Hf 5d": 2, "the rest": 1}, "shares_within_0.3_eV_of_the_conduction_band_bottom_percent": {"Hf 5d": 83, "Sr 4d": 8, "S 3p": 5, "the rest": 4}, "shares_of_the_highest_filled_state_percent": {"S 3p": 99, "the rest": 1}, "shares_of_the_lowest_empty_state_percent": {"Hf 5d": 85, "Sr 4d": 11, "S 3p": 1, "the rest": 4}}, "ground_state": {"method": "r²SCAN", "program": "our DFT code", "energy_above_hull_meV_per_atom": 62, "magnetic_order": "none"}, "notes_on_the_results": {"notes": ["Part of Hf 5d lies far down, among the s bands, which pull its lower mark down to −11.5 eV, and can pull its centre too, which comes out at −3.91 eV, so neither is given as a value.", "The remaining notes are on the crystal's structure and ground state.", "The crystal lies 62 meV per atom above another structure of this formula, one from OQMD in space group Pnma."]}, "run_times": {"this_property": ["Our DFT code, r²SCAN single point with density of states, 2 runs (10 atoms, 80 k-points, 704-point k-mesh for the density of states): 32 to 59 s each on 16 vCPUs (Intel Xeon).", "Of these, the runs added for the analysis of the shells (methods run: r²SCAN) used 16 vCPU-minutes.", "Of these, the runs added for the analysis of the band edges (methods run: r²SCAN) used 8.5 vCPU-minutes.", "A calculation may also rest on runs that weren't added for it."]}}